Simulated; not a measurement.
{"formula": "OsSbSe", "space_group": "P2_1/c", "property": "large polarons", "method": {"name": "r²SCAN, by Fröhlich's model and Feynman's solution of it, from the band masses, the Born charges and the vibrations at Γ", "program": "dft", "known_error": "In our tests on six simple semiconductors and halides, the electrons' coupling lay within 20% of the value that follows from measurements in five (listed by Devreese, arXiv:cond-mat/0004497) and was half of it in CuCl (whose measured phonon we took from memory), and holes, edges of d or f bands and compounds of Pb, Bi or Po weren't tested."}, "notes": ["Spin–orbit coupling is left out. Where an edge is made of the levels of Os or Sb or Se, other than s levels, it can change that carrier's mass severalfold, and the other values change with the mass.", "Masses are in electron masses, at the polar phonons' energy from each band edge, and α is the Fröhlich coupling. The model leaves out short-range forces, which can trap a carrier whatever its α.", "Here k is in the reciprocal vectors of the cell that is given.", "The remaining notes are on the crystal's structure and ground state.", "The gap in r²SCAN is typically 20 to 30% too narrow, by our tests.", "With spin–orbit coupling a gap in r²SCAN is usually too narrow, so it needn't be nearer the real one than the gap without."], "caution": "Some of these results are doubtful; see the notes after them.", "structure": {"cell": {"a": 6.414, "b": 6.338, "c": 6.454, "beta": 112.8}, "sites": [["Os", "4e", 0.2131, 0.0053, 0.2001], ["Sb", "4e", 0.3553, 0.635, 0.121], ["Se", "4e", 0.1502, 0.1331, 0.8175]], "relaxed_in": "r²SCAN", "starting_structure": "a calculated one from the Materials Project"}, "values": {"electron_frohlich_coupling": 0.553, "electron_polaron_binding_meV": 15, "electron_polaron_mass_m_e": 1.7, "hole_frohlich_coupling": null, "hole_polaron_binding_meV": null, "hole_polaron_mass_m_e": null, "mean_longitudinal_polar_phonon_meV": 28}, "ground_state": {"method": "r²SCAN", "program": "dft", "energy_above_hull_meV_per_atom": 0, "magnetic_order": "none"}, "notes_on_the_results": {"notes": ["ε∞ is 16.87 and ε₀ is 24.9, and 1/ε∞ − 1/ε₀, as a mean over directions, is 0.0191. The longitudinal polar modes that screen most lie between 20 and 35 meV.", "Electrons, at Γ: the conductivity mass is 1.5, and α uses ⟨√m⟩² = 1.7. Summed over the polar modes, α is 0.55, and with a mean phonon of 28 meV the length √(ħ/2mω) is 8.9 Å. The polaron is bound by 15.5 meV, and its mass is 1.7. With the band's anisotropy, the coupling is taken to add to the polaron's mass as α = 0.66 would in a round band. By direction and band, the masses run from about 0.79 to 4.8 or more, so one mass stands for them only roughly. Another valley at a point near k = (0.27, 0.3, 0.24), 0.09 eV further from the gap, is left out.", "Holes, at a point near k = (0.13, 0.36, 0.18): the conductivity mass is 0.89, and α uses ⟨√m⟩² = 1.1. Summed over the polar modes, α is 0.45, and with a mean phonon of 28 meV the length √(ħ/2mω) is 11.1 Å. The polaron is bound by 12.7 meV, and its mass is 0.98. With the band's anisotropy, the coupling is taken to add to the polaron's mass as α = 0.54 would in a round band. By direction and band, the masses run from about 0.48 to 4.9 or more, so one mass stands for them only roughly. None of these numbers for the holes counts as a value, since in r²SCAN another valley at a point near k = (0.46, 0, −0.23), or a flat stretch of the band, lies within 0.05 eV of their edge, and the model leaves that out.", "With so narrow a calculated gap, ε∞ and a light band's mass can be far off, and the polarons' values with them."]}, "run_times": {"this_property": ["r²SCAN DFPT Γ-point phonons, permittivity and Born charges with their ground state (12 atoms, 96 k-points, further k-points of its own for the field's response): 1.8 min on 16 vCPUs (Intel Xeon).", "r²SCAN single point with band energies, 2 runs (12 atoms, 40 k-points): 10 s (bands at 105 k-points) and 21 s (bands at 392 k-points) on 16 vCPUs (Intel Xeon).", "r²SCAN single point with band energies, 6 runs (12 atoms, 40 k-points): from 8 s (bands at 5 k-points) to 16 s (bands at 40 k-points) on 4 vCPUs (Intel Xeon), summing to 68 s.", "Together these used 41 vCPU-minutes."]}}